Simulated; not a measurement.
{"formula": "SrCaInSn", "space_group": "F-43m", "property": "orbital make-up of the electronic states", "method": {"name": "r²SCAN, with Löwdin's projections of the states", "program": "our DFT code", "known_error": "In our tests on 61 crystals, our DFT code and VASP agreed within 0.05 eV on a centre and 1 point on a share nine times in ten, but another choice of orbitals often changes a share by 10 to 60% of itself, and typically moves a centre by 0.1 eV, or by 0.3 for an early metal's d and 0.7 for a metal's p."}, "notes": ["Our DFT code projects the states on free atoms' orbitals, made orthogonal by Löwdin's method, and our own script averages over energy, so counts and shares are approximate.", "A shell's centre is the mean energy of the middle 80% of its filled states, over all its element's atoms, and its marks are the means around their 10% and 90% points. Its count includes its share of the bonds, so a formally empty shell has one too.", "Energies are from the Fermi level, and states are counted down to −17 eV. A shell may have gaps between its marks, so its centre is a mean and needn't be a level. Weight in a distant band can pull a mark far out, and the centre too.", "Densities of states are of both spins, and are converged to about 5%, except beside narrow peaks and in dips. Those at the Fermi level are averaged over about 0.1 eV, so beside a steep edge they take in its tail.", "The rest of the states lies in shells that aren't named, such as most elements' outer s, or in no orbital, as between the atoms. Most metals' empty p shells aren't projected on, so their neighbours' counts and shares take in part of that weight.", "The empty d shells of Sr and Ca are projected on for the shares, and not for the counts.", "The d shells of Sr and Ca are wide enough to take in part of the neighbours' states, so their weight at the Fermi level can be too high.", "These states are calculated without spin–orbit coupling, which would split In 5p and Sn 5p."], "structure": {"cell": {"a": 7.9}, "sites": [["Sr", "4a", 0, 0, 0], ["Ca", "4b", 0.5, 0.5, 0.5], ["In", "4c", 0.25, 0.25, 0.25], ["Sn", "4d", 0.75, 0.75, 0.75]], "relaxed_in": "r²SCAN", "starting_structure": "a calculated one from the Alexandria database"}, "values": {"filled_shells": {"In 5s": {"electrons_per_atom": 1.7, "centre_eV": -5.35, "lower_mark_eV": -6.2, "upper_mark_eV": -2.3}, "In 5p": {"electrons_per_atom": 2.6, "centre_eV": -1.61, "lower_mark_eV": -4.1, "upper_mark_eV": -0.2}, "Sn 5s": {"electrons_per_atom": 1.7, "centre_eV": -7.18, "lower_mark_eV": -7.8, "upper_mark_eV": -4.3}, "Sn 5p": {"electrons_per_atom": 3.5, "centre_eV": -1.82, "lower_mark_eV": -3.6, "upper_mark_eV": -0.9}}, "states_at_the_fermi_level_per_eV_per_atom": 0.59, "mean_states_per_eV_per_atom_in_ranges_from_the_fermi_level": {"−1.5 to 0 eV": 0.47, "−0.3 to 0 eV": 0.63, "0 to 0.3 eV": 0.53, "0 to 1.5 eV": 0.62}, "shares_at_the_fermi_level_percent": {"In 5p": 44, "Sr 4d": 17, "Ca 3d": 15, "Sn 5p": 13, "Sn 5s": 4, "In 5s": 2, "the rest": 5}, "states_at_the_fermi_level_per_eV_per_atom_of_its_element": {"Sr 4d": 0.4, "Ca 3d": 0.35, "In 5s": 0.039, "In 5p": 1.04, "Sn 5s": 0.089, "Sn 5p": 0.31}}, "ground_state": {"method": "r²SCAN", "program": "our DFT code", "energy_above_hull_meV_per_atom": 126, "magnetic_order": "none"}, "notes_on_the_results": {"notes": ["Within 1.5 eV of the Fermi level the density of states, per eV and atom and averaged over about 0.1 eV, is highest (0.95) at the upper end of that range. Within 1.5 eV of the Fermi level it is lowest (0.12) at −0.55 eV."]}, "run_times": {"this_property": ["Our DFT code, r²SCAN single point with density of states, 2 runs (4 atoms, 8×8×8 k-mesh, 15×15×15 k-mesh for the density of states): 16 to 25 s each on 4 vCPUs.", "Of these, the runs added for the analysis of the shells (methods run: r²SCAN) used 64 vCPU-seconds.", "Of these, the runs added for the analysis of the Fermi level (methods run: r²SCAN) used 1.7 vCPU-minutes.", "A calculation may also rest on runs that weren't added for it."]}}